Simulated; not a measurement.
{"title": "The residual resistivity of NiAl (CsCl type) with Ag on sites of Al, 2.8 for each 100 of all its sites, which is 6% of its Al sites", "composition, at.%": {"Ni": 50.0, "Al": 47.2, "Ag": 2.8}, "the perfect crystal": "NiAl (CsCl type), Pm-3m (221)", "series": ["The residual resistivity of NiAl (CsCl type) with Ag on sites of Al", "The residual resistivity of NiAl (CsCl type) with defects, about 3 for each 100 of all the crystal's sites", "The residual resistivity of aluminides with Ag on sites of Al, about 3 for each 100 of all the crystal's sites"], "method": "The Kubo–Greenwood formula, summed by our own script on the levels and velocities of plane-wave PAW DFT in VASP 6.6.1, in r²SCAN, PBEsol and LDA, all on structures that PBEsol relaxed at 400 eV on 2×2×2 k-points. Each method has one self-consistent run on each cell, on 8 other inequivalent k-points, at 400 eV, with a Gaussian smearing of 0.1 eV and the PBE PAW datasets Al, Ni and Ag. These cells have no spin, since PBEsol, begun with parallel moments, had kept none over 0.15 μB by the end of its relaxation, though its iterations can lose weak ones. A periodic cell conducts perfectly by itself, so each one's conductivity, as a mean over directions, was summed with an added scattering rate η of 0.1 to 0.5 eV (a Lorentzian's half width), and fitted to 1/(ρ + aη) + cη. The result is the cells' mean ρ, and the extrapolation is our own. The atoms are at rest, so it leaves out phonons, as well as grain boundaries, surfaces, spin–orbit coupling and localisation beyond the cell.", "structures found by": "Three supercells of different shapes each had 106 Ni and 106 Al sites. In each, 6 random Al atoms were replaced by Ag. Each cell was shaken and relaxed on the learned potential PET-MAD, and PBEsol then relaxed its atoms and its cell. The disorder is frozen in, and wasn't annealed. We didn't calculate whether the crystal would hold so much, or would hold it in this form, so a real film may instead have other defects, clusters or a second phase.", "our tests": "We compared about 680 of our results with about 3 defects for each 100 sites, in PBEsol, with the dilute limit by another method and program, which they needn't match exactly. In hosts with ample carriers, about 530 defects with no spin gave a median of 0.99 times that limit, with four fifths between 0.78 and 1.22 times, and all between 0.3 and 2.5. Another 70 weak scatterers, whose limit is under 5 µΩ·cm, gave 0.8 to 2.3 times, and 34 that were run with spin 0.2 to 1.9. In semimetals and other hosts with few carriers, 46 gave 0.1 to 3.3 times. That leaves out the cases that we call unresolved and ten whose guests lay in another place, and no larger amount was compared. The functionals share these errors, so their spread is no bound on them.", "lab check": "This method narrowly passed its lab check on crystals. r²SCAN (or PBEsol, for three with moments) was off by a factor of 1.32 on average, where our limit for passing is 1.35, against the measured residual resistivities of 21 crystals with 2 to 26% of vacancies or solutes. It gave 0.6 to 1.3 times the measured value, but 3.5 times for one nitride whose perfect crystal is unstable. It put in the right order all ten pairs that differ only in amount, and whose measured values differ by over 20%. None had interstitials or exchanged atoms, and none was of NiAl, TiN, Ru, Mo, Rh or Ir.", "results": {"r²SCAN": {"the residual resistivity, in µΩ·cm": 5.6, "the same from each cell alone, µΩ·cm": [6.3, 5.0, 5.6], "the same from η of 0.2 to 0.6 eV, µΩ·cm": 6.1, "the same for the perfect crystal, which should give zero, µΩ·cm": 0.3, "states at the Fermi level, per eV and atom": 0.42, "the perfect crystal's states there": 0.38}, "PBEsol": {"the residual resistivity, in µΩ·cm": 5.6, "the same from each cell alone, µΩ·cm": [6.1, 5.1, 5.5], "the same from η of 0.2 to 0.6 eV, µΩ·cm": 6.1, "the same for the perfect crystal, which should give zero, µΩ·cm": 0.3, "states at the Fermi level, per eV and atom": 0.43, "the perfect crystal's states there": 0.39}, "LDA": {"the residual resistivity, in µΩ·cm": 5.5, "the same from each cell alone, µΩ·cm": [6.0, 5.1, 5.5], "the same from η of 0.2 to 0.6 eV, µΩ·cm": 6.0, "the same for the perfect crystal, which should give zero, µΩ·cm": 0.3, "states at the Fermi level, per eV and atom": 0.42, "the perfect crystal's states there": 0.39}}, "the methods' range, as % of their mean": 2, "the resistivity over the number of defects for each 100 of all the sites, µΩ·cm": {"r²SCAN": 2.0, "PBEsol": 2.0, "LDA": 1.9}, "each element's rough share of the states at the Fermi level within the atoms' spheres, in r²SCAN, %": {"Ni": 91, "Al": 8, "Ag": 2}, "the relaxed cells, in PBEsol": {"density, g/cm³": 6.36, "the perfect crystal's density, g/cm³": 6.1, "swelling over the perfect crystal with as many sites, % by volume (unsure by 0.5 points or more)": 1.0, "the largest principal strain of any cell against the perfect crystal, at equal volumes, % (unsure by up to 2 points)": 0.3, "rms move of the atoms from their sites, Å": 0.07, "shortest and typical distance from an atom of the first element to the nearest of the second, Å": {"Ag–Ag": [2.83, 4.54], "Ag–Al": [2.74, 2.78], "Ag–Ni": [2.53, 2.57], "Al–Al": [2.8, 2.84], "Al–Ni": [2.37, 2.45], "Ni–Ni": [2.68, 2.78]}}, "the first cell": {"vectors, Å": [[0.005, -11.466, 5.74], [2.868, -5.73, -11.471], [14.358, 2.862, 2.874]], "atoms, Å": [["Al", 4.26, -10.01, -7.22], ["Al", 4.3, -15.73, -4.3], ["Al", 4.3, -12.89, -4.3], ["Al", 4.3, -12.91, -1.41], ["Al", 4.33, -10.06, -4.28], ["Al", 4.27, -10.06, -1.38], ["Al", 4.3, -10.04, 1.44], ["Al", 4.35, -10.02, 4.31], ["Al", 4.35, -7.18, -4.33], ["Al", 4.3, -7.18, -1.39], ["Al", 4.29, -7.16, 1.41], ["Al", 4.31, -7.16, 4.28], ["Al", 4.29, -4.31, -7.19], ["Al", 4.24, -4.28, -4.27], ["Al", 4.29, -4.28, -1.4], ["Al", 4.33, -4.32, 1.42], ["Al", 7.19, -10.06, -7.16], ["Al", 4.29, -12.91, 1.45], ["Al", 4.31, -1.41, -1.39], ["Al", 4.28, -1.45, 1.44], ["Al", 7.18, -15.72, -4.31], ["Al", 7.16, -12.79, -4.3], ["Al", 7.18, -12.9, -1.4], ["Al", 7.18, -10.05, -1.44], ["Al", 7.19, -10.05, 1.49], ["Al", 7.12, -7.17, -7.15], ["Al", 7.18, -7.17, -1.47], ["Al", 7.19, -7.17, 1.41], ["Al", 7.21, -7.23, 4.27], ["Al", 10.07, -12.88, -4.3], ["Al", 7.22, -4.27, -7.18], ["Al", 7.17, -4.34, -4.27], ["Al", 7.18, -4.29, -1.43], ["Al", 7.19, -4.3, 1.42], ["Al", 7.21, -4.31, 4.26], ["Al", 7.17, -12.91, 1.46], ["Al", 7.19, -1.39, -1.43], ["Al", 7.19, -1.44, 1.43], ["Al", 10.07, -7.11, -7.2], ["Al", 7.2, -10.02, 7.17], ["Al", 10.08, -12.97, -1.4], ["Al", 10.01, -10.04, -4.3], ["Al", 10.09, -10.06, -1.38], ["Al", 10.07, -10.04, 1.44], ["Al", 10.02, -10.03, 4.31], ["Al", 10.01, -7.18, -4.29], ["Al", 10.08, -7.16, -1.41], ["Al", 10.07, -7.16, 1.41], ["Al", 10.06, -7.15, 4.3], ["Al", 12.95, -12.86, -4.3], ["Al", 10.07, -4.3, -4.34], ["Al", 10.08, -4.29, -1.43], ["Al", 10.06, -4.31, 1.42], ["Al", 10.05, -4.31, 4.29], ["Al", 10.08, -1.45, -4.3], ["Al", 10.08, -1.45, -1.44], ["Al", 10.09, -1.47, 1.42], ["Al", 12.92, -7.18, -7.17], ["Al", 10.07, 1.43, 1.43], ["Al", 12.94, -12.88, -1.42], ["Al", 12.91, -10.03, -4.3], ["Al", 12.93, -10.03, -1.42], ["Al", 12.91, -10.01, 1.44], ["Al", 12.91, -10.02, 4.32], ["Al", 12.93, -7.19, -4.29], ["Al", 12.93, -7.17, -1.43], ["Al", 12.93, -7.17, 1.45], ["Al", 12.92, -7.17, 4.32], ["Al", 12.92, -7.16, 7.18], ["Al", 12.88, -4.3, -7.17], ["Al", 12.94, -4.33, -4.3], ["Al", 12.94, -4.32, -1.43], ["Al", 12.92, -4.33, 1.45], ["Al", 12.92, -4.31, 4.3], ["Al", 15.78, -10.03, -4.3], ["Al", 12.95, -1.42, -4.27], ["Al", 12.99, -1.43, -1.42], ["Al", 12.91, -1.44, 1.45], ["Al", 12.89, -1.47, 4.28], ["Al", 12.89, 1.46, 1.47], ["Al", 15.77, -4.29, -7.17], ["Al", 15.77, -12.86, -1.43], ["Al", 15.79, -10.02, -1.43], ["Al", 15.79, -10.02, 1.45], ["Al", 1.42, -12.94, 1.47], ["Al", 15.78, -7.18, -4.3], ["Al", 15.79, -7.18, -1.42], ["Al", 1.43, -10.04, -1.42], ["Al", 1.43, -10.05, 1.46], ["Al", 1.44, -10.02, 4.32], ["Al", 15.84, -4.32, -4.31], ["Al", 15.8, -4.27, -1.41], ["Al", 1.43, -7.19, -1.42], ["Al", 1.42, -7.18, 1.43], ["Al", 4.28, -12.9, -7.19], ["Al", 15.78, -1.42, -4.24], ["Al", 1.42, -4.3, -1.47], ["Al", 1.42, -4.31, 1.41], ["Al", 1.42, -1.41, -1.39], ["Al", 4.29, -7.15, -9.99], ["Ni", 14.34, -2.88, 5.72], ["Ni", 17.22, -14.31, -2.83], ["Ni", 2.86, -14.31, -5.73], ["Ni", 2.86, -14.32, -2.86], ["Ni", 2.86, -11.46, -5.74], ["Ni", 2.86, -11.47, -2.86], ["Ni", 2.84, -11.48, 0.03], ["Ni", 2.86, -11.46, 2.9], ["Ni", 2.77, -8.68, -8.71], ["Ni", 2.83, -8.65, -5.66], ["Ni", 2.87, -8.61, -2.86], ["Ni", 2.84, -8.62, 0.02], ["Ni", 2.87, -8.61, 2.87], ["Ni", 2.77, -5.63, -8.67], ["Ni", 2.87, -5.73, -5.71], ["Ni", 2.92, -5.81, -2.8], ["Ni", 2.84, -5.74, 0.0], ["Ni", 2.86, -5.74, 2.84], ["Ni", 2.92, -2.81, -5.79], ["Ni", 2.92, -2.78, -2.76], ["Ni", 2.84, -2.87, 0.02], ["Ni", 2.86, 0.03, 0.02], ["Ni", 5.74, -14.29, -5.75], ["Ni", 5.75, -14.3, -2.87], ["Ni", 5.66, -11.5, -5.82], ["Ni", 5.66, -11.53, -2.77], ["Ni", 5.75, -11.47, 0.03], ["Ni", 5.68, -11.53, 2.82], ["Ni", 5.81, -8.69, -8.67], ["Ni", 5.67, -8.71, -5.81], ["Ni", 5.61, -8.64, -2.73], ["Ni", 5.76, -8.62, 0.01], ["Ni", 5.68, -8.54, 2.78], ["Ni", 5.69, -8.51, 5.8], ["Ni", 5.81, -5.62, -8.66], ["Ni", 5.73, -5.6, -5.73], ["Ni", 5.66, -5.66, -2.79], ["Ni", 5.76, -5.73, 0.0], ["Ni", 5.76, -5.75, 2.84], ["Ni", 5.73, -2.88, -5.72], ["Ni", 5.73, -2.86, -2.84], ["Ni", 5.76, -2.86, 0.01], ["Ni", 5.75, -2.87, 2.86], ["Ni", 5.69, -0.04, 0.07], ["Ni", 8.56, -14.24, -2.94], ["Ni", 8.71, -11.52, -5.84], ["Ni", 8.72, -11.53, -2.75], ["Ni", 8.63, -11.49, 0.03], ["Ni", 8.71, -11.54, 2.82], ["Ni", 8.72, -8.59, -5.88], ["Ni", 8.75, -8.63, -2.72], ["Ni", 8.61, -8.62, 0.01], ["Ni", 8.7, -8.53, 2.79], ["Ni", 8.7, -8.53, 5.8], ["Ni", 8.55, -5.78, -8.66], ["Ni", 8.6, -5.75, -5.75], ["Ni", 8.69, -5.67, -2.81], ["Ni", 8.62, -5.72, -0.02], ["Ni", 8.63, -5.73, 2.84], ["Ni", 8.54, -2.83, -5.65], ["Ni", 8.62, -2.88, -2.86], ["Ni", 8.63, -2.86, -0.02], ["Ni", 8.63, -2.88, 2.85], ["Ni", 8.7, -0.07, 0.06], ["Ni", 11.58, -14.26, -2.94], ["Ni", 11.48, -11.45, -5.75], ["Ni", 11.49, -11.46, -2.85], ["Ni", 11.51, -11.48, 0.01], ["Ni", 11.51, -11.46, 2.9], ["Ni", 11.47, -8.61, -5.73], ["Ni", 11.48, -8.62, -2.86], ["Ni", 11.51, -8.6, 0.01], ["Ni", 11.49, -8.59, 2.88], ["Ni", 11.48, -8.59, 5.73], ["Ni", 11.56, -5.8, -8.68], ["Ni", 11.55, -5.81, -5.67], ["Ni", 11.49, -5.74, -2.87], ["Ni", 11.5, -5.74, 0.0], ["Ni", 11.49, -5.74, 2.87], ["Ni", 11.48, -5.72, 5.74], ["Ni", 11.59, -2.8, -5.66], ["Ni", 11.53, -2.87, -2.86], ["Ni", 11.52, -2.88, -0.01], ["Ni", 11.49, -2.89, 2.87], ["Ni", 11.5, 0.0, -0.01], ["Ni", 11.47, 0.0, 2.88], ["Ni", 14.35, -14.32, -2.85], ["Ni", 14.35, -11.44, -2.85], ["Ni", 14.36, -11.44, 0.02], ["Ni", 14.29, -11.38, 2.82], ["Ni", 14.34, -8.62, -5.74], ["Ni", 14.35, -8.6, -2.87], ["Ni", 14.36, -8.59, 0.0], ["Ni", 14.35, -8.6, 2.89], ["Ni", 14.35, -8.59, 5.77], ["Ni", 14.35, -5.74, -5.75], ["Ni", 14.38, -5.74, -2.86], ["Ni", 14.37, -5.75, 0.01], ["Ni", 14.36, -5.76, 2.89], ["Ni", 14.35, -5.74, 5.75], ["Ni", 14.36, -2.87, -5.73], ["Ni", 14.34, -2.95, -2.92], ["Ni", 14.3, -2.96, 0.09], ["Ni", 14.35, -2.89, 2.86], ["Ni", 14.27, 0.09, 0.11], ["Ni", 14.34, 0.0, 2.88], ["Ag", 4.29, -7.16, -7.25], ["Ag", 7.21, -10.06, -4.27], ["Ag", 7.19, -10.02, 4.3], ["Ag", 7.15, -7.22, -4.26], ["Ag", 10.08, -4.27, -7.19], ["Ag", 1.4, -4.26, -4.26]]}, "run_times": ["relaxations with the learned potential PET-MAD, and not DFT, 4 runs (212 atoms): 32 to 50 s each on 4 vCPUs (AMD EPYC).", "PBEsol test for moments, in VASP, 4 runs (212 atoms): 1,815 to 2,419 s each on 32 vCPUs (AMD EPYC).", "PBEsol relaxation, in VASP, 4 runs (212 atoms): 535 to 1,047 s each on 32 vCPUs (AMD EPYC).", "r²SCAN single point with optical matrix elements, in VASP, 6 runs (212 atoms): 2,450 to 4,125 s each on 32 vCPUs (AMD EPYC, Intel Xeon).", "PBEsol single point with optical matrix elements, in VASP, 6 runs (212 atoms): 1,692 to 2,572 s each on 32 vCPUs (AMD EPYC, Intel Xeon).", "LDA single point with optical matrix elements, in VASP, 6 runs (212 atoms): 1,533 to 3,003 s each on 32 vCPUs (AMD EPYC, Intel Xeon)."]}